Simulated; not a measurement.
{"formula": "SiAs", "space_group": "C2/m", "property": "dielectric response", "method": {"name": "r²SCAN perturbation theory for the field, and r²SCAN+rVV10 finite displacements for the vibrations, at 0 K", "program": "dft", "known_error": "In our tests against measurements, in r²SCAN, electronic permittivities of main-group and closed-shell compounds were typically 4% too high (65 crystals), and static ones under 20 were 4% off (85, mostly measured at room temperature)."}, "notes": ["In our tests on crystals that have gaps under 1.5 eV and no Pb or Bi, the electronic permittivity was up to 40% off.", "The indices and the reflectance, at normal incidence, hold well below the gap and above the vibrations, and the polarisability is by Clausius and Mossotti's relation. A single permittivity is a mean over directions, and the single index and the reflectance follow from the mean electronic permittivity. The principal indices are listed lowest first, and the birefringence is their spread.", "Tensors have x along a and y in the plane of a and b, and a Born tensor is that of the atom at its site's listed position, with a row for each direction of the field. An element's sites are numbered in the structure's order.", "The listed frequencies are harmonic, at Γ and transverse, with each degenerate set given once. Stability away from Γ wasn't calculated.", "The remaining notes are on the crystal's structure and ground state.", "The gap in r²SCAN+rVV10 is typically 20 to 30% too narrow, by our tests."], "caution": "Some of these results are doubtful; see the notes after them.", "values": {"static_permittivity": 10.1, "electronic_permittivity": 9.47, "ionic_permittivity": 0.64, "refractive_index": 3.08, "principal_refractive_indices": [2.75, 3.169, 3.289], "birefringence": 0.539, "reflectance_below_the_gap": 0.26, "electronic_polarisability_Å3_per_formula_unit": 8.07, "static_permittivity_tensor": [[8.38, 0, 1.33], [0, 11.7, 0], [1.33, 0, 10.3]], "electronic_permittivity_tensor": [[8.11, 0, 1.03], [0, 10.8, 0], [1.03, 0, 9.49]], "born_charges_e": [{"site": "Si1", "mean": 0.96, "tensor": [[0.41, 0, 0.51], [0, 1.3, 0], [0.56, 0, 1.15]]}, {"site": "Si2", "mean": 0.98, "tensor": [[0.6, 0, 0.7], [0, 1.56, 0], [0.53, 0, 0.78]]}, {"site": "Si3", "mean": 0.97, "tensor": [[0.02, 0, 0.27], [0, 1.53, 0], [0.29, 0, 1.35]]}, {"site": "As1", "mean": -1.05, "tensor": [[-0.26, 0, -0.29], [0, -1.65, 0], [-0.09, 0, -1.23]]}, {"site": "As2", "mean": -0.81, "tensor": [[-0.12, 0, -0.66], [0, -1.42, 0], [-0.63, 0, -0.89]]}, {"site": "As3", "mean": -1.05, "tensor": [[-0.65, 0, -0.53], [0, -1.33, 0], [-0.67, 0, -1.17]]}], "infrared_active_frequencies_cm-1": [75, 99, 120, 155, 169, 187, 272, 317, 347, 360, 370, 392, 403, 428, 508], "permittivity_that_each_adds": [0.02, 0.0, 0.0, 0.02, 0.01, 0.0, 0.16, 0.03, 0.01, 0.05, 0.22, 0.08, 0.02, 0.01, 0.01], "other_optical_frequencies_cm-1": [68, 76, 93, 100, 113, 115, 132, 166, 192, 294, 353, 365, 372, 390, 413, 422, 485, 521], "highest_polar_longitudinal_frequency_cm-1": 509}, "structure": {"cell": {"a": 16.239, "b": 3.67, "c": 9.635, "beta": 107.09}, "sites": [["Si", "4i", 0.0665, 0, 0.0901], ["Si", "4i", 0.2629, 0, 0.7063], ["Si", "4i", 0.368, 0, 0.5854], ["As", "4i", 0.0384, 0, 0.3218], ["As", "4i", 0.3342, 0, 0.3284], ["As", "4i", 0.3496, 0, 0.9523]], "relaxed_in": "r²SCAN+rVV10", "starting_structure": "a calculated one from the Open Quantum Materials Database"}, "ground_state": {"method": "r²SCAN+rVV10", "program": "dft", "energy_above_hull_meV_per_atom": 0, "magnetic_order": "none"}, "notes_on_the_results": {"notes": ["Light that passes straight through the layers has indices of 3.168 and 3.289, which differ by 0.121. The least direct gap is only 1.31 eV in r²SCAN, whose gaps are usually too narrow, so the electronic permittivity and the figures that follow from it may be too large. In our tests r²SCAN's ε∞ was 7% above measurement in GaAs, but 29% in Cu₂O, whose band edge has d states.", "For a field straight across the layers the static permittivity is 7.70. Of the 0.64 that the ions add to the mean permittivity, 0.22 comes from the vibration at 370 cm⁻¹ (kinetic energy 74% Si and 26% As), 0.16 from that at 272 cm⁻¹ (73% Si and 27% As) and 0.08 from that at 392 cm⁻¹ (81% Si and 19% As). The polar vibrations' mean frequency, weighted by what each adds and taken over inverse squares, is 309 cm⁻¹. That leaves out those under 155 cm⁻¹, which together add only 0.02.", "The lowest optical vibration's kinetic energy is 76% As and 24% Si, and the highest one's 96% Si.", "The structure's symmetry forbids piezoelectricity."]}, "run_times": {"this_property": ["r²SCAN+rVV10 finite-difference Γ-point phonons with their ground state (12 atoms, 96 k-points): 8.1 min on 16 vCPUs (Intel Xeon).", "r²SCAN DFPT permittivity and Born charges with their ground state (12 atoms, 96 k-points, 1,200-point k-mesh for the field's response in a reduced basis): 9.1 min on 16 vCPUs (AMD EPYC).", "Together these used 4.6 vCPU-hours."]}}